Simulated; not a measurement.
{"formula": "NaAg3O2", "space_group": "Ibam", "property": "Bader charges", "method": {"name": "r²SCAN, with Bader's analysis of the density", "program": "our DFT code", "known_error": "In our tests on over 100 crystals, our DFT code's and VASP's mean charges of an element differed by 0.01 e in the median, and by about 0.3 e at most, in perchlorates, where our DFT code's match a calculation with all the electrons."}, "notes": ["A Bader charge is not an oxidation state: in a salt it's usually smaller, and in an alloy it also counts how the atoms share the space.", "Our own script averages the atoms' charges, and gives any maximum of the density on a bond between two like atoms of a non-metal or metalloid to those atoms.", "The remaining notes are on the crystal's structure and ground state.", "r²SCAN puts Cu's and Ag's filled d levels too high, so such a compound's gap is typically 0.8 to 1.5 eV too narrow, and can close."], "structure": {"cell": {"a": 6.115, "b": 10.451, "c": 5.953}, "sites": [["Na", "4a", 0, 0, 0.25], ["Ag", "4d", 0.5, 0, 0], ["Ag", "8e", 0.25, 0.25, 0.25], ["O", "8j", 0.2107, 0.1103, 0]], "relaxed_in": "r²SCAN", "starting_structure": "a measured one from the Crystallography Open Database"}, "values": {"mean_charges_e": {"Na": 0.86, "Ag": 0.45, "O": -1.1}, "mean_basin_volumes_Å3": {"Na": 7.9, "Ag": 20.3, "O": 13.1}}, "ground_state": {"method": "r²SCAN", "program": "our DFT code", "energy_above_hull_meV_per_atom": 0, "magnetic_order": "none"}, "run_times": {"this_property": ["Our DFT code, r²SCAN single point with Bader charges (12 atoms, 200 k-points): 17 s on 4 vCPUs (AMD EPYC)."]}}